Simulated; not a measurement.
{"step": "Ir(CH2CHCH2)3* → Ir(CH2CHCH2)2(CH2CHCH)* + H*", "covered_by": "NH*, 14 in the cell, or 7.7 a nm²", "face": "Ir(211)", "about": "Part of a network of reactions for the thermal atomic layer deposition of Ir on itself. The slab was cut from the crystal at rev-vdW-DF2's lattice (a = 3.859 Å), and is 8.5 Å thick, with its lowest 50% of atoms held. It has (111) terraces three atoms wide, between (100) steps. In rev-vdW-DF2's tests of this slab with Cl, CO and an adatom, a finer k-mesh than the energies' moved an energy of adsorption by up to 0.008 eV (0.4%), a wider cell (where the site was the same) by 0.009 eV (0.5%), and more held layers by 0.02 eV (1.2%), where the percentages are of those energies' mean size.", "method": "Plane-wave PAW DFT in our DFT code. rev-vdW-DF2 made the structures and vibrations, from starts that learned potentials proposed, and r²SCAN+rVV10, optB88-vdW and RPBE are single points on those structures. optB88-vdW is close kin to rev-vdW-DF2, so their agreement shows little. RPBE has no dispersion, so it binds large fragments too weakly, to the slab and to each other. A star marks what is adsorbed. Energies are electronic, with no zero-point energy unless they say so. PET-MAD ran with D3 dispersion. The slab is Ir120, with its lowest 60 atoms held, in a cell of 1.82 nm² by 25 Å, with a dipole correction. Its k-mesh is 2×2 shifted for structures and 2×2 shifted for energies, which are extrapolated from a Gaussian smearing of 0.2 eV. Each energy had a search for lower electronic states. rev-vdW-DF2's also tested for a magnet, and the other methods have spin only where it found one. In a bond or a structure the slab's atoms are marked (s) and the layer's (l), and z is from the slab's highest atom under the layer alone. Atoms count as bonded within 1.22 times the sum of their covalent radii plus 0.1 Å, and hollows of different stacking aren't told apart. Wavenumbers are with the slab held still, so by the reduced mass the stretch of a bond to one of its atoms is too low, by up to about half where that atom is much the lighter. The layer is held still too, so the stretch of a heavy atom's bond to one of its light atoms can be several times too low. The layer's copies are spectators, and whatever the equation names is added to them. Every structure has that same count, which stay whole on the slab but are arranged anew, and its energy is taken against the layer alone, as its own search arranged it, which needn't be the lowest way. What is added can squeeze the spectators into the rest of a small cell, which can cost more than on a wide face at this coverage. Only a metal atom that is added, bare or in a complex, may bond to spectators, and not if one of its ligands is their like. Any other bond to one counts as another species, and so as another step. Whether such a layer would form, or last at a process's temperature, isn't tested here. Each reactant and product is at its lowest found, in a cell of its own with the whole layer. But Ir(CH2CHCH2)3* was sought by landing the free molecule, so a lower form may lie behind a barrier. A path may pass through such a form, and the values still count from the given one.", "the_layer_alone_in_rev-vdW-DF2": {"copies_by_their_bonds": {"N to 2 Ir": 7, "N to 3 Ir": 7}}, "search": "The learned potential PET-MAD began 18 scans and 40 guesses with the bonds half made, tried tops in 96 further arrangements of the spectators, and refined the lowest. DFT tried 3 of its lowest paths, and a lower one may exist. Moves between sites, of the spectators too, are taken to be faster than the step.", "known_errors": ["Against 15 barriers of small molecules on Ru, Rh, Ir and NiAl, derived from measurements (three are those of functionals that match molecular beams, one of them RPBE), the mean absolute error was 0.41 eV (46% of the mean size) in rev-vdW-DF2, 0.50 (55%) in r²SCAN+rVV10, 0.35 (39%) in optB88-vdW and 0.16 (18%) in RPBE. On average rev-vdW-DF2 put the 7 from the gas 0.56 eV (77%) too low, the 5 splittings on the surface 0.29 eV (31%) too low and the 3 recombinations 0.28 eV (22%) too high. In rev-vdW-DF2, 29 differences between them of over 0.2 eV (0.87 on average) were 58% off, and 86% had the right sign. So rev-vdW-DF2 missed our pass mark (0.2 eV and 25%, with differences under 50% off and 85% right in sign). RPBE met it. Trends between faces are barely tested. No measured case had a halogen, a precursor or a large ligand, or was on Mo or a silicide.", "In all 26 whole reactions that were checked against tabulated enthalpies (of metal halides, carbonyls and RuO₄), all four methods put the way from the gaseous precursor to the film too far uphill, by a mean 1.6 to 1.9 eV a molecule (47% to 57% of the mean size). Their spread doesn't show this error, and how it's shared among the steps is unknown.", "That check is of clean faces. Among spectators only two values were checked, water's binding among O on Ru and CO's barrier to burning among O on Rh (with 0.44 of a layer, against the measured 0.5), and the mean absolute error was 0.18 eV (20% of the mean size) in rev-vdW-DF2, 0.33 (37%) in r²SCAN+rVV10, 0.18 (21%) in optB88-vdW and 0.27 (30%) in RPBE. These are too few for a pass.", "A lower arrangement may exist. A fragment that is no step's reactant has seldom had such a start.", "Of 161 random states and tops on covered faces, a search twice as long from another seed found one lower by over 0.1 eV for 29 (18%), by 1.12 eV at most, and only a higher one for 25. It found one for 1 of the 2 that had none.", "In 14 random cases with no spin in the narrower cells, VASP's r²SCAN+rVV10 gave the saddles' heights over their two ends within 0.008 eV of this program's on average (1.0% of their mean size), and 0.04 eV at worst."], "outcome": "The top is a saddle that was converged on DFT's forces, with a negative curvature along its mode. DFT relaxations from its two sides gave the structures before and after it. Those could stop at 0.05 eV/Å, so either may be a shelf and no true minimum.", "top_above_the_reactants_eV": {"covered": {"rev-vdW-DF2": 0.24, "r²SCAN+rVV10": 0.19, "optB88-vdW": 0.36, "RPBE": 0.41, "range": "0.22 eV, 73% of their mean size (0.17 eV without RPBE)"}, "clean": {"rev-vdW-DF2": 0.16, "r²SCAN+rVV10": 0.17, "optB88-vdW": 0.18, "RPBE": 0.16}}, "top_above_the_free_molecule_eV": {"covered": {"rev-vdW-DF2": -1.62, "r²SCAN+rVV10": -2.41, "optB88-vdW": -1.37, "RPBE": 2.14, "range": "4.55 eV, 241% of their mean size (1.04 eV without RPBE)", "signs": "differ, but only by RPBE's"}, "clean": {"rev-vdW-DF2": -5.35, "r²SCAN+rVV10": -6.15, "optB88-vdW": -5.14, "RPBE": -2.7}}, "rise_of_the_top_from_the_clean_face_eV": {"rev-vdW-DF2": 3.73, "r²SCAN+rVV10": 3.74, "optB88-vdW": 3.77, "RPBE": 4.83, "range": "1.10 eV, 27% of their mean size (0.04 eV without RPBE)", "signs": "agree"}, "entrance": {"about": "A rough estimate of what it costs to get through the layer. PET-MAD pressed the molecule through the layer onto the slab and lifted it off in several ways, and DFT relaxed only the highest point of the lowest one or two, with the height of its centre held and springs that keep its bonds from stretching far, which can raise it. A point whose layer then moved by over 0.8 Å is passed over, so the easiest way in may be lower. It lay 2.1 Å from the slab. That is no saddle, it includes any rearranging of the layer, and the factor has no entropy. The layer moved by up to 0.4 Å in that relaxation, so a point further in may lie higher.", "above_the_free_molecule_eV": {"rev-vdW-DF2": 0.25, "r²SCAN+rVV10": -0.09, "optB88-vdW": 0.06, "RPBE": 2.45, "range": "2.54 eV, 356% of their mean size (0.34 eV without RPBE)", "signs": "differ"}, "°C": [200, 300, 400], "log10_Boltzmann_factor": {"rev-vdW-DF2": [-2.7, -2.2, -1.9], "r²SCAN+rVV10": [0.0, 0.0, 0.0], "optB88-vdW": [-0.7, -0.5, -0.5], "RPBE": [-26.1, -21.6, -18.4], "range": [26.1, 21.6, 18.4], "range_without_RPBE": [2.7, 2.2, 1.9]}}, "rates": {"about": "By transition-state theory, at kT/h over the highest in free energy of the top and the two sides, with no tunnelling, diffusion or count of equivalent paths. Where two fragments meet, a constant is per site, and is to be multiplied by both coverages. The adsorbate's atoms vibrate harmonically on a rigid slab, with imaginary modes and those under 50 cm⁻¹ raised to that, which understates the entropy of what is loosely bound. They leave out the layer's own vibrations and the entropy of its arrangements. The products apart have no energy here, so no rise to them is counted.", "°C": [200, 300, 400], "forward": {"rev-vdW-DF2_zero_point_change_to_the_top_eV": -0.15, "rev-vdW-DF2_prefactor_over_the_top_at_300_°C_per_s": "2.7e+12", "log10_rate_constant_per_s": {"rev-vdW-DF2": [11.5, 11.7, 11.8], "r²SCAN+rVV10": [12.0, 12.1, 12.2], "optB88-vdW": [10.2, 10.6, 10.9], "RPBE": [9.6, 10.1, 10.5], "range": [2.4, 2.0, 1.7], "range_without_RPBE": [1.8, 1.5, 1.3]}}, "from_the_gas": {"about": "Of an ideal gas that is trapped at every collision, and then either leaves or takes this step, on 15 sites a nm². It assumes a free way to where the path begins, which may be a ready hole in the layer, so the real chance may be orders of magnitude lower, as by the entrance's factor.", "collisions_per_site_and_s_at_10_Pa": [4500.0, 4100.0, 3800.0], "log10_chance_per_collision_if_the_way_in_is_free": {"rev-vdW-DF2": [0.0, 0.0, 0.0], "r²SCAN+rVV10": [0.0, 0.0, 0.0], "optB88-vdW": [0.0, 0.0, 0.0], "RPBE": [-30.0, -26.2, -23.4], "range": [30.0, 26.2, 23.4], "range_without_RPBE": [0.0, 0.0, 0.0]}}}, "in_rev-vdW-DF2": {"apart": {"Ir(CH2CHCH2)3*": "Ir to 5 Ir; C to 1 Ir (×5)"}, "along_the_path": {"before": {"eV_against_the_top_on_the_structures_mesh": -0.17, "parting_C7–H8_Å": 1.16, "bonded": "Ir to 4 Ir; C to 1 Ir (×5); H to 1 Ir"}, "top": {"eV_against_the_top_on_the_structures_mesh": 0.0, "parting_C7–H8_Å": 1.51, "bonded": "Ir to 4 Ir; C to 1 Ir (×6); H to 1 Ir"}, "after": {"eV_against_the_top_on_the_structures_mesh": -0.57, "parting_C7–H8_Å": 3.05, "bonded": "Ir to 4 Ir; C to 1 Ir (×6); H to 2 Ir"}}, "at_the_top": {"bonds_to_the_slab_Å": {"Ir1–Ir(s)": [2.68, 2.68, 2.69, 2.99], "C2–Ir(s)": [2.13], "C5–Ir(s)": [2.13], "C7–Ir(s)": [2.24], "H8–Ir(s)": [1.64], "C10–Ir(s)": [2.14], "C18–Ir(s)": [2.1], "C21–Ir(s)": [2.16]}, "own_bonds_Å": {"C2–C5": 1.5, "Ir1–C7": 2.12, "C5–C7": 1.51, "Ir1–C13": 2.19, "C10–C13": 1.47, "Ir1–C15": 2.21, "C13–C15": 1.41, "C18–C21": 1.49, "Ir1–C23": 2.17, "C21–C23": 1.48}, "bader_charge_e": -0.46, "bader_charges_e": {"Ir1": 0.38, "C2": -0.11, "C5": -0.06, "C7": -0.21, "C10": -0.08, "C13": -0.07, "C15": -0.09, "C18": -0.1, "C21": -0.06, "C23": -0.09}, "work_function_eV": {"the_layer_alone": 3.64, "with_it": 3.58}, "wavenumbers_cm-1": "693i 77 117 129 151 168 186 194 237 267 285 313 333 371 383 409 433 460 463 477 519 535 539 601 609 631 744 746 767 774 799 916 921 934 940 949 955 971 1000 1017 1040 1046 1062 1069 1080 1095 1104 1105 1145 1168 1182 1233 1255 1310 1384 1402 1406 1420 1434 1477 2001 2843 2868 2883 2910 2914 2917 2925 2969 2971 3002 3010 3026 3035 3119", "to_the_nearest_spectators_Å": ["H14–N(l) 2.32", "C2–N(l) 2.66", "C10–N(l) 2.74"], "structure_Å": "Ir1 0.00 0.00 0.86; C2 2.89 3.36 1.90; H3 2.06 3.98 2.30; H4 3.77 3.44 2.55; C5 2.51 1.94 1.62; H6 2.80 1.24 2.42; C7 1.06 1.80 1.22; H8 0.57 3.02 0.48; H9 0.46 2.35 1.97; C10 -0.75 -2.53 2.07; H11 -0.63 -3.61 2.21; H12 -1.35 -2.12 2.90; C13 0.55 -1.85 1.89; H14 1.25 -2.39 1.24; C15 1.13 -0.78 2.59; H16 0.72 -0.41 3.53; H17 2.20 -0.66 2.46; C18 -2.31 2.81 1.78; H19 -1.28 3.19 1.74; H20 -2.88 3.39 2.52; C21 -2.40 1.33 1.98; H22 -3.36 1.04 2.44; C23 -1.21 0.64 2.55; H24 -0.59 1.29 3.18; H25 -1.49 -0.25 3.13; Ir(s) -0.47 0.76 -1.66; Ir(s) 1.95 -0.17 -0.98; Ir(s) -2.50 0.49 0.00; Ir(s) -1.79 -2.31 0.21; Ir(s) 3.34 4.21 0.00; Ir(s) 3.76 1.62 -0.07; Ir(s) 1.38 2.54 -0.87; Ir(s) -3.18 3.03 -0.12; N(l) 1.65 -4.34 0.05; N(l) 3.72 5.75 1.08; N(l) -2.81 -3.90 0.90"}}, "notes": ["In RPBE the reactant lies above the free molecule at this structure, so barriers and rates from that state mean little there."], "run_times": ["a search for a fragment's layers with the learned potential PET-MAD (200 atoms): 4,865 s on 16 vCPUs (AMD EPYC).", "anneals by molecular dynamics, and relaxations with a learned potential, and not DFT (148 atoms): 34 s on one shared H100.", "relaxations with a learned potential, and not DFT (148 atoms): 1 s on one shared H100.", "rev-vdW-DF2 relaxation of a slab in our DFT code, 5 runs (148 atoms): 391 to 1,111 s each on 16 vCPUs (AMD EPYC, Intel Xeon).", "rev-vdW-DF2 single point on a slab in our DFT code, with a search for lower electronic states, 3 runs (148 to 173 atoms): 69 to 571 s each on 16 vCPUs (AMD EPYC, Intel Xeon).", "a search for a fragment's poses with the learned potential PET-MAD (145 atoms): 1,991 s on 16 vCPUs (Intel Xeon).", "a search for a step's saddles with the learned potential PET-MAD, 2 runs (145 to 173 atoms): 2,682 to 2,746 s each on 16 vCPUs (AMD EPYC).", "a search for a fragment's poses among spectators with the learned potential PET-MAD (173 atoms): 2,338 s on 16 vCPUs (Intel Xeon).", "rev-vdW-DF2 search for a saddle and its ends in our DFT code, with the learned potential PET-MAD choosing the steps (173 atoms): 3,282 s on 16 vCPUs (AMD EPYC).", "r²SCAN+rVV10 single point on a slab in our DFT code, with a search for lower electronic states, 2 runs (148 to 173 atoms): 381 to 507 s each on 16 vCPUs (AMD EPYC, Intel Xeon).", "optB88-vdW single point on a slab in our DFT code, with a search for lower electronic states, 2 runs (148 to 173 atoms): 134 to 261 s each on 16 vCPUs (AMD EPYC, Intel Xeon).", "RPBE single point on a slab in our DFT code, with a search for lower electronic states, 2 runs (148 to 173 atoms): 83 to 103 s each on 16 vCPUs (AMD EPYC, Intel Xeon).", "rev-vdW-DF2 force constants of an adsorbate by finite differences in our DFT code, 5 runs (173 atoms): 1,454 to 1,904 s each on 16 vCPUs (AMD EPYC, Intel Xeon)."]}